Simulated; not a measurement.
{"formula": "CoNi4Ir2", "space_group": "C2/m", "property": "plasma frequency and Fermi velocity", "method": {"name": "r²SCAN", "program": "The DFT code and BoltzTraP2 26.3.1", "known_error": "In our tests on 28 metals, its plasma frequencies missed the measured ones by 13% in the median and were mostly too high, most of all in the magnets Fe and FeSn, at 1.7 and 2.6 times the measured."}, "notes": ["BoltzTraP2 interpolated the bands from 5330 irreducible k-points. The sums over the Fermi surface are at 300 K, without spin–orbit coupling. The plasma frequency is Drude's, unscreened. All electrons are taken to have one mean free path λ, which isn't calculated. Correlations that make electrons heavier are left out.", "These are the figures of the magnetic order that is given, and can change much with that order.", "The remaining notes are on the crystal's structure and ground state.", "r²SCAN puts the magnetic metals Cr, Fe and Co too low in energy beside many of their compounds, so one that has been made can seem unstable, most of all where that element is among its competing phases.", "r²SCAN can give a metal moments that are too large, or that the real one lacks, and can choose the wrong order."], "values": {"plasma_frequency_eV": 4.16, "rms_fermi_velocity_1e5_m_per_s": 3.01, "resistivity_times_mean_free_path_1e-16_ohm_m2": 9.95, "lowest_plasma_frequency_eV": 3.64, "highest_plasma_frequency_eV": 4.6, "resistivity_times_mean_free_path_along_best_axis_1e-16_ohm_m2": 8.48, "resistivity_times_mean_free_path_along_worst_axis_1e-16_ohm_m2": 13.2, "spin_polarisation_of_current_percent": 16}, "structure": {"cell": {"a": 8.005, "b": 3.657, "c": 5.73, "beta": 98.87}, "sites": [["Co", "2a", 0, 0, 0], ["Ni", "4i", 0.141, 0, 0.43], ["Ni", "4i", 0.4306, 0, 0.2927], ["Ir", "4i", 0.2858, 0, 0.8476]], "relaxed_in": "r²SCAN", "starting_structure": "a calculated one from the Alexandria database"}, "ground_state": {"method": "r²SCAN", "program": "dft", "energy_above_hull_meV_per_atom": 33, "magnetic_order": "ferromagnetic"}, "notes_on_the_results": {"notes": ["The plasma frequency is 4.60 eV at 10° from the normal to the bc plane, 4.18 along b and 3.64 at 10° from c, with a root mean square of 4.16.", "The resistivity times λ is 8.48 × 10⁻¹⁶ Ω m² at 9° from the normal to the bc plane, 9.28 along b and 13.2 at 9° from c, with a harmonic mean of 9.95.", "The mean plasma frequency is 3.16 eV for the majority spin and 2.70 eV for the minority spin, which add in squares. In these sums the two spins have 0.25 and 0.62 states per eV and atom, with root-mean-square velocities of 4.28 and 2.31 × 10⁵ m/s. With one relaxation time, the current's spin polarisation is 16%, in favour of the majority spin."]}, "run_times": {"this_property": ["r²SCAN single point with band energies, 20 runs (7 atoms, 1,296 k-points, spin-polarised): from 21 s (bands at 456 k-points) to 31 s (bands at 533 k-points) on 16 vCPUs (AMD EPYC), summing to 9.5 min.", "BoltzTraP2, band interpolation and Boltzmann transport, 3 runs (7 atoms): from 13 s (14 bands, 262 irreducible k-points) to 33 s (16 bands, 1,822 irreducible k-points) on 4 vCPUs (AMD EPYC), summing to 66 s.", "BoltzTraP2, band interpolation and Boltzmann transport (7 atoms, 16 bands, 5,330 irreducible k-points): 92 s on 32 vCPUs (AMD EPYC).", "Together these used 3.4 vCPU-hours."]}}